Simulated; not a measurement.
{"formula": "LiRh3", "space_group": "Imm2", "property": "relaxed structure and formation energy", "method": {"name": "r²SCAN", "program": "dft", "known_error": "On alloys and other crystals with few anions or none in our tests, it missed measured formation enthalpies by 0.05 eV per atom and volumes by 1.5% on average. Its competing phases and elements may have used one too. Put on one zero, their energies agreed within 0.13 meV per atom in nine of ten, but about one magnetic run in fifty ended in another state."}, "notes": ["A learned potential took the relaxation's first steps, and DFT finished it. No distortion of lower symmetry was looked for, except any that an order of spins or orbitals brings, so the crystal may be unstable against one.", "The hull is built from a list of measured and predicted phases of these elements, in the same method. Most of those were relaxed by a learned potential and then loosely by DFT, which in a few left the potential's cell as it was.", "In our tests the cohesive energies of 22 transition metals missed by 0.4 eV per atom on average, and a compound carries its elements' errors in proportion.", "The states at the Fermi level are averaged over about 0.1 eV.", "A label such as Rh1 counts that element's sites, in the structure's order.", "The formation energy is relative to bcc Li and fcc Rh."], "caution": "Some of these results are doubtful; see the notes after them.", "structure": {"cell": {"a": 2.653, "b": 8.577, "c": 4.649}, "sites": [["Li", "2a", 0, 0, 0], ["Rh", "2b", 0, 0.5, 0.0105], ["Rh", "4d", 0, 0.2445, 0.3164]], "relaxed_in": "r²SCAN", "before_relaxation": {"source": "a calculated one from the Materials Project", "space_group": "Imm2", "cell": {"a": 2.661, "b": 8.589, "c": 4.643}, "sites": [["Li", "2a", 0, 0, 0], ["Rh", "2b", 0, 0.5, 0.0107], ["Rh", "4d", 0, 0.2445, 0.3182]]}}, "values": {"formation_energy_eV_per_atom": -0.138, "energy_above_hull_meV_per_atom": 0, "cohesive_energy_eV_per_atom": 4.61, "band_gap_eV": 0.0, "states_at_fermi_level_per_eV_per_atom": 0.8, "unenhanced_sommerfeld_coefficient_mJ_per_K2_per_mol_of_atoms": 1.88, "density_g_per_cm3": 9.91, "volume_Å3_per_atom": 13.23, "magnetic_order": "none", "dimensions_of_bonding": 3, "is_polar": true, "nearest_neighbours_Å": {"Li–Rh": 2.56, "Rh–Rh": 2.61}, "neighbours": {"Li": "10 Rh at 2.56 to 2.72 Å and 2 Li at 2.65 Å [anticuboctahedron]", "Rh1": "8 Rh (2 at 2.61, 4 at 2.64 and 2 at 2.65 Å) and 4 Li (2 at 2.63 and 2 at 2.72 Å) [anticuboctahedron]", "Rh2": "3 Li (1 at 2.56 and 2 at 2.70 Å) and 9 Rh at 2.61 to 2.68 Å [anticuboctahedron]"}, "lowest_mixture_of_other_formulas": [{"formula": "LiRh2", "space_group": "Cm", "share_of_atoms": 0.6, "formation_energy_eV_per_atom": -0.135, "structure_is_from": "Alexandria"}, {"formula": "LiRh7", "space_group": "Fm-3m", "share_of_atoms": 0.4, "formation_energy_eV_per_atom": -0.055, "structure_is_from": "Alexandria"}], "energy_above_that_mixture_meV_per_atom": -35}, "notes_on_the_results": {"notes": ["Learned potentials relaxed some other structures of this formula and put them higher, and DFT didn't calculate them, so one may still be lower. The nearest is in space group I4/mmm, and is estimated to lie about 50 meV per atom higher.", "The relaxed crystal is itself among the listed phases, one from the Materials Project, and the Materials Project or the COD lists a sample in its space group.", "No lower state came from starting with parallel or opposed spins."]}, "run_times": {"relaxation_and_ground_state": ["r²SCAN single point, 10 runs: from 5 s (4 atoms, 768 k-points, light settings) to 16 s (8 atoms, 324 k-points, spin-polarised, light settings) on 4 vCPUs (AMD EPYC), summing to 1.8 min.", "r²SCAN single point (8 atoms, 384 k-points, spin-polarised, light settings): 9 s on 16 vCPUs (AMD EPYC).", "r²SCAN relaxation (4 atoms, 768 k-points, 6 steps): 20 s on 4 vCPUs (AMD EPYC).", "r²SCAN relaxation (4 atoms, 4,096 k-points, 5 steps): 17 s on 16 vCPUs (AMD EPYC).", "r²SCAN single point with band energies (4 atoms, 960 k-points, bands at 639 k-points): 18 s on 4 vCPUs (AMD EPYC).", "Together these used 17 vCPU-minutes."]}}